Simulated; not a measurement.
{"formula": "InP", "space_group": "F-43m", "property": "point defect", "of": {"defect": "interstitial O"}, "method": {"name": "r²SCAN+rVV10 supercell at one k-point, searched from several starting structures in PBEsol, corrected for its size, and set against HSE06's band edges, with the energies of the states that are stable or nearly so from a larger supercell of 128 atoms", "program": "VASP 6.6.1, with our DFT code for the band edges and the permittivity, and pydefect 0.10.1 for the correction", "known_error": "This sort of defect wasn't checked systematically, but donors' levels deeper than 0.1 eV were 0.4 eV from measured ones on average, and anion vacancies' 0.6 eV; formation energies were 0.5 eV off for Schottky and Frenkel pairs, nearly all in halides, and a like calculation of neutral oxygen vacancies was 0.8 eV off; those tests had no larger supercell."}, "notes": ["Charges from 0 to −2 were calculated, in a supercell of 54 atoms whose images lie 12.5 Å apart. There, at one mean-value k-point, away from Γ, VASP relaxed eleven defect structures with PBEsol, and then, with r²SCAN+rVV10, the best at each charge that the defect held. A relaxation stops, often at its first step in the second functional, once it is predicted to gain under 4 meV more in the first or 8 meV in the second, and that gain is counted. One that runs out of steps may have up to 50 meV left. The size correction (after Kumagai and Oba) uses a static permittivity of 12.5.", "O₂ is taken as no richer than at 1000 K and 1 bar, and all else is at 0 K.", "Only its likeliest places were calculated, so a lower one may have been missed. Only the nearest neighbours are listed, so longer bonds may be left out."], "caution": "The crystal's structure or ground state is in some doubt; see the notes after the results.", "structure": {"cell": {"a": 5.886}, "sites": [["In", "4a", 0, 0, 0], ["P", "4c", 0.25, 0.25, 0.25]], "relaxed_in": "r²SCAN+rVV10", "starting_structure": "a measured one from the Crystallography Open Database"}, "values": {"host_band_gap_eV": 1.42, "stable_charges": [0], "further_charges_may_be_stable": true, "transition_levels": [], "formation_energy_with_fermi_level_at_valence_band_top_eV": {"0": 1.81, "-2": 4.97}, "formation_energy_with_fermi_level_in_mid_gap_eV": 1.81, "growth_for_these_energies": {"favours_the_defect": "most", "chemical_potentials_from_elements_at_0_K_eV": {"O": -3.28}, "in_equilibrium_with": ["solid InPO₄ from the Materials Project"]}}, "ground_state": {"method": "r²SCAN+rVV10", "program": "our DFT code", "energy_above_hull_meV_per_atom": 0, "magnetic_order": "none"}, "notes_on_the_results": {"notes": ["Aligned by the mean electrostatic potential, HSE06's valence-band top lies 0.23 eV below r²SCAN+rVV10's, and its conduction-band bottom 0.12 eV above r²SCAN+rVV10's, whose gap is 1.07 eV with the supercell's settings. Unless it is said below, a deep level stays put while those edges move, so its depth changes by that edge's shift.", "With r²SCAN+rVV10, VASP also relaxed the states that are stable or nearly so in a larger supercell, of 128 atoms whose images lie 16.6 Å apart, and corrected them likewise. That changed their energies by +0.15 eV at 0. The results include those changes, while the structures and any other state's energy are the first cell's. Counting from the valence-band top, the first cell alone gave no level in the gap. A still larger cell might move the formation energy by up to as much again, either way.", "The defect is neutral at every Fermi level, with no level in the gap. No negative state was found to be stable in the gap (though the crossing (0/−2) lies only 0.17 eV inside the conduction band).", "At a charge of 0, it has 1 P at 1.60 Å.", "At a charge of −2 it or the atoms near it can rearrange, but the best such structure that was found misses being stable by 0.34 eV where it comes nearest: it has 4 In at 2.24 Å.", "From its element at 0 K, whatever else that would form, it costs 3.28 eV less.", "No run was made at a positive charge, since the search stops where PBEsol shows no level of the defect's own for more holes, so such a state isn't ruled out.", "The functionals r²SCAN+rVV10 and HSE06 agree that this defect stays neutral, with no donor or acceptor level. Further charges may be stable in each. These results aren't independent: the hybrid starts from r²SCAN+rVV10's structures and spins and tries no other charge, and r²SCAN+rVV10 takes HSE06's band edges. The defect wasn't calculated in DD-RSH-CAM.", "Across a series of dopants between the atoms in this crystal, r²SCAN+rVV10, HSE06 and DD-RSH-CAM agree on the trend of the levels that all three give as values. Among 13 dopants, 31 pairs of those levels have the same charges and lie at least 5% of the gap apart in some functional, and all three put 31 of these pairs in the same order. That leaves out any level that one of them doesn't settle, on which they may agree less. On whether a dopant can turn positive, negative, both or neither anywhere in the gap, they agree for 12 of the 13 whose stable charges all three give.", "The remaining notes are on the crystal's structure and ground state.", "At its size, the gap in r²SCAN+rVV10 is typically 20 to 40% too narrow, by our tests, and can be under half the real one."]}, "run_times": {"this_property": ["Our DFT code, r²SCAN single point, 2 runs (2 atoms): 2 s (6×6×6 k-mesh) and 3 s (9×9×9 k-mesh) on 4 vCPUs (Intel Xeon).", "Our DFT code, r²SCAN single point with band energies, 3 runs (2 atoms): from 4 s (7×7×7 k-mesh, bands at 4 k-points) to 7 s (6×6×6 k-mesh, bands at 45 k-points) on 4 vCPUs, summing to 17 s.", "Our DFT code, HSE06 single point with band energies (2 atoms, 7×7×7 k-mesh, bands at 2 k-points): 11 s on 16 vCPUs (AMD EPYC).", "Our DFT code, r²SCAN DFPT Γ-point phonons, permittivity and Born charges with their ground state (2 atoms, 432 k-points, 2,000-point k-mesh for the density and further k-points of its own for the field's response): 14 s on 4 vCPUs (AMD EPYC).", "pydefect, finite-size charge corrections, 6 runs: 2 s each on 4 vCPUs (Intel Xeon), summing to 12 s.", "Its runs, timed or not, include those on the perfect crystal, and any on an element, but not those behind its hull of competing phases."]}}